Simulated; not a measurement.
{"formula": "CsRb2I3", "space_group": "P-3m1", "property": "band gap", "method": {"name": "HSE06, without phonons or spin–orbit coupling, but for the values that name the coupling", "program": "dft"}, "notes": ["The change that spin–orbit coupling makes to the gap is from HSE06 made self-consistent with it."], "structure": {"cell": {"a": 5.24, "c": 12.91}, "sites": [["Cs", "1a", 0, 0, 0], ["Rb", "2d", "1/3", "2/3", 0.3399], ["I", "1b", 0, 0, 0.5], ["I", "2d", "1/3", "2/3", 0.82]], "relaxed_in": "r²SCAN+rVV10", "starting_structure": "a calculated one from the Open Quantum Materials Database"}, "values": {"band_gap_eV": 4.93, "gap_type": "direct", "valence_top_at": "Γ", "conduction_bottom_at": "Γ", "least_direct_gap_eV": 4.93, "band_gap_with_spin_orbit_eV": 4.59, "least_direct_gap_with_spin_orbit_eV": 4.59}, "ground_state": {"method": "r²SCAN+rVV10", "program": "dft", "energy_above_hull_meV_per_atom": 15, "band_gap_eV": 4.41, "band_gap_with_spin_orbit_eV": 4.1, "magnetic_order": "none"}, "notes_on_the_results": {"on_the_method": {"known_error": "In our tests on ten ionic halides to which it gave 4 to 6 eV, HSE06 was 1.1 to 2.6 eV narrower than the measured band gap."}}, "run_times": {"this_property": ["HSE06 single point with band energies (6 atoms, 36 k-points, bands at 4 k-points): 20 s on 16 vCPUs (Intel Xeon).", "HSE06 single point (6 atoms, 36 k-points): 10 s on 16 vCPUs (Intel Xeon).", "HSE06+SOC single point (6 atoms, 36 k-points): 26 s on 16 vCPUs (AMD EPYC).", "Together these used 15 vCPU-minutes."]}}